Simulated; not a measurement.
{"formula": "AlCrF6", "space_group": "R-3", "property": "surface energy and band edges", "of": {"face": "(0 0 0 1)", "termination": "half a plane of Cr, with 3 F at 1.11 Å beneath it as cut"}, "method": {"name": "r²SCAN+U (U = 1 eV on Cr) on a slab, with HSE06 for the band edges that are marked so", "program": "dft", "known_error": "Magnets with a gap are untested, and on ten faces of other crystals ionisation energies were on average 0.8 eV too low in r²SCAN and 0.4 eV off in HSE06, and up to 1.7 and 1.1 too low. No slab in those tests had a U."}, "notes": ["The slab was started in the crystal's magnetic order, and no other was tried at the face.", "The band edges are the crystal's own, and leave out the face's states in the gap.", "The moments are sizes, for each element's outermost atoms, however deep those lie. Each is within a sphere whose radius is about 0.4 of its atom's shortest bond, so a change in that bond at the face changes the value by that alone.", "The cut leaves half of one plane on each side, and a face that ends in a whole plane can have very different values.", "The cut breaks 14.4 Cr–F (1.91 Å) bonds per nm², for the two new faces together.", "With a U, the d or f electrons at a face may have several states, and no other was sought.", "The slab is bare and stoichiometric. A learned potential (PET-OMat) chose its cut and starting positions, from which r²SCAN+U relaxed it, with its middle held. A reconstruction may have been missed.", "The remaining notes are on the crystal's structure and ground state.", "In our tests on five chlorides and bromides, the gap in r²SCAN with a U was up to 1.5 eV too narrow. We have tested no fluoride, whose gap may be several eV too narrow.", "r²SCAN+U can choose the wrong magnetic order, or give one to a crystal that really has none."], "caution": "Some of these results are doubtful; see the notes after them.", "values": {"surface_energy_J_per_m2": 1.26, "ionisation_energy_eV": 9.39, "electron_affinity_eV": 5.53, "ionisation_energy_hse06_eV": 10.65, "electron_affinity_hse06_eV": 5.03, "gap_at_face_eV": 2.64, "filled_surface_states_above_valence_top_eV": 0.99, "empty_surface_states_below_conduction_bottom_eV": 0.24, "tensile_surface_stress_averaged_over_directions_N_per_m": 1.0, "outer_atoms_move_out_from_slab_middle_A": {"Cr": -2.06}, "moment_within_spheres_of_topmost_atoms_μB": {"Cr": 2.25}, "their_moment_within_spheres_in_the_crystal_μB": {"Cr": 2.41}}, "structure": {"cell": {"a": 4.907, "c": 12.886}, "sites": [["Al", "3a", 0, 0, 0], ["Cr", "3b", 0, 0, 0.5], ["F", "18f", 0.0106, 0.3953, 0.7475]], "relaxed_in": "r²SCAN+U (U = 1 eV on Cr)", "starting_structure": "a calculated one from the Alexandria database", "slab": {"atoms": 80, "thickness_A": 21.5, "surface_cell": {"a": 4.91, "b": 8.5, "gamma": 90.0}}}, "ground_state": {"method": "r²SCAN+U", "program": "dft", "energy_above_hull_meV_per_atom": 6, "magnetic_order": "ferromagnetic", "kind_of_order_is_decided_in_this_method": false}, "notes_on_the_results": {"notes": ["Relaxing forms new Al–F bonds of 1.73 Å.", "It moves Cr atoms by up to 2.1 Å, so the values are of a face that has rearranged, and may no longer end as it was cut.", "The remaining notes are on the crystal's structure and ground state.", "The magnetic order is undecided, since the lowest states are too close to rank with confidence.", "The gap depends on the order: in r²SCAN+U and on the same k-points, another state, with opposed spins and no net moment, has a gap that is 0.16 eV wider."]}, "run_times": {"this_property": ["The learned potential PET-OMat, first guess at the structure, which DFT may not use (8 atoms): 11 s on 4 vCPUs (Intel Xeon).", "The learned potential PET-OMat, screening and relaxations of candidate slabs, 3 runs (at most 96 atoms): from 72 s (1 face) to 6.4 min (14 faces) on 16 vCPUs (AMD EPYC), summing to 10 min.", "r²SCAN+U relaxation in a fixed cell, 6 runs (spin-polarised, cell with vacuum): from 22 s (24 atoms, 16 k-points, 5 steps) to 73 s (80 atoms, 8 k-points, 6 steps) on 16 vCPUs (AMD EPYC), summing to 4.5 min.", "r²SCAN+U single point, 9 runs (spin-polarised): from 10 s (16 atoms, 90 k-points) to 64 s (80 atoms, 15 k-points, cell with vacuum) on 16 vCPUs (AMD EPYC), summing to 4.0 min.", "r²SCAN+U single point, 3 runs (spin-polarised): from 12 s (8 atoms, 150 k-points) to 29 s (24 atoms, 9 k-points, cell with vacuum) on 4 vCPUs (AMD EPYC), summing to 56 s.", "r²SCAN+U single point with band energies, 3 runs (spin-polarised, cell with vacuum): from 64 s (40 atoms, 20 k-points, bands at 38 k-points) to 2.0 min (80 atoms, 15 k-points, bands at 29 k-points) on 16 vCPUs (AMD EPYC), summing to 4.6 min.", "r²SCAN+U single point with band energies, 2 runs (8 atoms, bands at 1 k-point, spin-polarised): 6 s (98 k-points) and 8 s (4×4×4 k-mesh) on 4 vCPUs (AMD EPYC).", "HSE06 single point (8 atoms, 4×4×4 k-mesh, spin-polarised): 13 s on 16 vCPUs (AMD EPYC).", "HSE06 single point, 3 runs (spin-polarised, cell with vacuum): from 46 s (24 atoms, 9 k-points) to 2.2 min (48 atoms, 6 k-points) on 16 vCPUs (AMD EPYC), summing to 4.6 min.", "Together these used 7.5 vCPU-hours.", "These runs were for 3 cuts of its faces together."]}}